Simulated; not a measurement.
{"formula": "K3Sc3PaS8", "space_group": "R-3m", "property": "refractive index and optical absorption", "method": {"name": "r²SCAN+rVV10 by independent particles, moved to HSE06's gap, without excitons, local fields, phonons or spin–orbit coupling", "program": "dft"}, "notes": ["The remaining notes are on the crystal's structure and ground state.", "Few compounds of Pa have been made, so a missing competing phase is likelier than usual.", "A partly filled 5f shell has several states in r²SCAN, and a calculation can end in one that is up to 0.1 eV per atom above the lowest, with another gap and another ranking of the magnetic orders.", "r²SCAN puts the filled 5f levels of protactinium too high and the empty ones too low, so the real gap may be much wider than r²SCAN's.", "With spin–orbit coupling a gap in r²SCAN+rVV10 is usually too narrow, so it needn't be nearer the real one than the gap without.", "r²SCAN+rVV10 can choose the wrong magnetic order, or give one to a crystal that really has none."], "caution": "Some of these results are doubtful; see the notes after them.", "structure": {"cell": {"a": 7.677, "c": 21.94}, "sites": [["K", "9d", 0.5, 0, 0.5], ["Sc", "9e", 0.5, 0, 0], ["Pa", "3a", 0, 0, 0], ["S", "6c", 0, 0, 0.2694], ["S", "18h", 0.1603, 0.8397, 0.601]], "relaxed_in": "r²SCAN+rVV10", "starting_structure": "a calculated one from the Alexandria database"}, "values": {"refractive_index_at_589_nm": null, "onset_of_direct_absorption_at_1_per_μm_eV": null}, "ground_state": {"method": "r²SCAN+rVV10", "program": "dft", "energy_above_hull_meV_per_atom": 21, "magnetic_order": "ferromagnetic", "kind_of_order_is_decided_in_this_method": false}, "notes_on_the_results": {"notes": ["The unshifted direct gap is under 0.15 eV. The dipoles grow as one over that gap, and a shift doesn't shrink them, so the absorption near the edge can be far too high. So none of the figures in these notes is given as a value.", "Optical spectrum by independent particles, in the DFT code with r²SCAN+rVV10, without excitons, local fields, phonons or spin–orbit coupling. Every transition is moved up by 1.29 eV, which makes the least direct gap 1.43 eV, as in HSE06. That is also its band gap.", "The transition across r²SCAN+rVV10's least direct gap, at Γ, is forbidden or nearly so: its Kane energy 2|p|²/m is under 0.01 eV. The first one at that point whose mean Kane energy is 1 eV or more lies 2.62 eV higher.", "Averaged over polarisations, absorption reaches 1 per μm (10⁴ cm⁻¹) at 1.51 eV, which is 0.09 eV above the band gap of 1.43 eV, and 10 per μm at 1.84 eV. At 589 nm (2.10 eV) it is 1.5 per μm.", "The polarisations' onsets lie close together: their spread, from where one reaches 1 per μm to where all do, is 0.06 eV.", "Up to 8 eV, the mean ε₂, smoothed by 0.1 eV, has 5 peaks, of which the lowest in energy and the most prominent are 1.9 at 1.8 eV, 6.9 at 4.6 eV, 7.1 at 6.7 eV and 5.8 at 7.7 eV.", "With the ions held, the mean permittivity is 5.14 in the static limit, for a long-wave index of 2.27 and a birefringence of 0.247. At 589 nm the mean refractive index is 2.16 (2.18 across c and 2.11 along c), with a birefringence of 0.073. That photon's energy lies above the direct gap, so the index there is the real part of a complex one, and can change fast with the wavelength. The mean index rises by 0.1047 from 656 to 486 nm, for an Abbe number of 11.1, which doesn't count, since the crystal absorbs at or near those wavelengths.", "Sunlight (AM1.5G) offers 31.7 mA/cm² above the band gap of 1.43 eV, of which a film 500 nm thick on a mirror, with no reflection at its front, absorbs 25.2. With only the radiative loss of a perfect absorber with that gap, the film's efficiency would be 26.1%.", "The shift exceeds the gap that it corrects, so the strength of the absorption near the edge is uncertain. In a magnet one shift for all transitions is crude, and those within an ion's own shell, which colour many such crystals, are missing. With Pa, spin–orbit coupling could lower the edge by anything from almost nothing to about 1.2 eV, and no value from this spectrum is corrected for that. If p, d or f levels of Pa form a band edge, spin–orbit coupling mixes them, which can brighten a weak or forbidden transition, though not one that parity forbids. r²SCAN+rVV10 misplaces the f levels of Pa, so the transitions from or to them are unreliable.", "The remaining notes are on the crystal's structure and ground state.", "The ground state's moments on protactinium are the spins alone, without the orbital moments that spin–orbit coupling brings. The real moments on protactinium, and their order, may be quite different, or they may vanish.", "The magnetic order is undecided, since the lowest states are too close to rank with confidence. The spins lie 7.7 Å or more apart and hardly couple, so they would be paramagnetic at all but the lowest temperatures.", "The gap depends on the order: in r²SCAN+rVV10 and on the same k-points, another state, with opposed spins and no net moment, has a gap that is 0.07 eV wider."], "on_the_method": {"known_error": "Our tests don't cover a spectrum that fails its checks."}}, "run_times": {"this_property": ["HSE06 single point with band energies, 2 runs (15 atoms, 25 k-points, bands at 4 k-points, spin-polarised): 3.8 to 4.5 min each on 16 vCPUs (Intel Xeon).", "PBEsol+U single point, 6 runs (15 atoms, 2×2×2 k-mesh, spin-polarised): 14 s to 3.8 min each on 4 vCPUs (Intel Xeon), summing to 14 min.", "PBEsol+U search for the lowest filling of the orbitals (15 atoms, 2×2×2 k-mesh, spin-polarised, light settings): 19 s on 4 vCPUs (Intel Xeon).", "r²SCAN+rVV10 single point with independent-particle optics, 2 runs (15 atoms, 128 k-points, spin-polarised): 52 s (1 k-point for the optics, 47 empty bands) and 5.2 min (96 empty bands, k·p interpolation between the k-points) on 16 vCPUs (Intel Xeon).", "Together these used 4.8 vCPU-hours."]}}